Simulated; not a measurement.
{"formula": "CsVMo2O8", "space_group": "P-3m1", "property": "magnetic ordering temperature, exchange couplings and magnons", "method": {"name": "r²SCAN+U (U = 1 eV on V and 2.7 eV on Mo) fit to collinear orders' energies, with a classical Monte Carlo", "program": "The DFT code and UppASD 6.0.2", "known_error": "On oxides and fluorides with a U it was mostly too low, and came within a quarter of the measured ordering temperature for 7 of 9 in our first test but only 1 of 11 in a second, where it gave 0.1 to 2 times the measured one, and it was far too high for a ferromagnetic iodide."}, "notes": ["These values belong to the calculated collinear order, which may well not be the real one, and another order would have others.", "The couplings are from the energies of collinear orders, with the relaxed crystal held. 6 runs were made, in cells of up to 24 atoms. The k-meshes have 24 to 36 points.", "The model leaves out anisotropy, which can hold a collinear order against a small gain.", "The Curie–Weiss temperature is much rougher than an ordering temperature, and can have the wrong sign where couplings compete.", "A coupling's neighbours are the number of such pairs that an atom of its first site has, on average.", "With the same couplings, quantum spins S would have mean-field and Curie–Weiss temperatures (S + 1)/S times as large as these classical ones.", "With a U the couplings and magnons may still be too strong. Classical spins order too low, which can hide that in the temperature.", "The remaining notes are on the crystal's structure and ground state.", "In our tests on oxides, the gap in r²SCAN with a U missed measured ones by 0.5 eV on average, and was about as often too wide as too narrow.", "r²SCAN+U can choose the wrong magnetic order, or give one to a crystal that really has none."], "caution": "Some of these results are doubtful; see the notes after them.", "structure": {"cell": {"a": 5.716, "c": 8.041}, "sites": [["Cs", "1a", 0, 0, 0], ["V", "1b", 0, 0, 0.5], ["Mo", "2d", "1/3", "2/3", 0.2863], ["O", "2d", "1/3", "2/3", 0.072], ["O", "6i", 0.1625, 0.8375, 0.3554]], "relaxed_in": "r²SCAN+U (U = 1 eV on V and 2.7 eV on Mo)", "starting_structure": "a measured one from the Crystallography Open Database"}, "values": {"neel_temperature_K": null, "mean_field_temperature_K": null, "curie_weiss_temperature_K": -13, "model_keeps_the_order": false, "magnon_bandwidth_meV": null, "mean_spins_with_what_they_induce_μB": {"V": 2.0}, "chief_couplings": [{"pair": "V–V", "distance_Å": 5.72, "neighbours": 6, "spins": "67% opposed", "J_meV": -0.56}, {"pair": "V–V", "distance_Å": 8.04, "neighbours": 2, "spins": "opposed", "J_meV": -0.02}]}, "ground_state": {"method": "r²SCAN+U", "program": "dft", "energy_above_hull_meV_per_atom": 5, "magnetic_order": "antiferromagnetic"}, "notes_on_the_results": {"notes": ["They are fitted to E = −Σ J e·e over pairs of unit vectors, so a positive J favours parallel spins. There are 2 couplings, out to 8.0 Å, which take in those of longer bonds. The fit misses the energies by 0.01 meV per spin, where those energies span 2.3 meV per spin.", "All of one atom's couplings add up to: V +1.17 meV. In such a sum each counts as positive where it favours this order. In the model, parallel spins lie 2.3 meV per spin above this order, with the structure held.", "Cooled in UppASD, the model ends in a spiral or canted state, 0.28 meV per spin below this order. That gain is 32.5% of the cooled state's energy. In that state the V–V pairs at 5.72 Å that are parallel in this order have a mean cosine of −0.50, and the V–V pairs at 5.72 Å that are opposed in this order have a mean cosine of −0.50.", "In a classical Monte Carlo (UppASD) the cooled state orders at 2.6 K, against 6.7 K in mean field. Since that state isn't the collinear order that was calculated, neither of its temperatures is given as a value. In one direction its order has next to no stiffness, since its layers or chains are hardly coupled or since couplings cancel, and a lone layer or chain of such spins never quite orders. So the Monte Carlo's figure is only an estimate: the temperature at which the order spreads across the finite sample that was simulated, or across one of its layers. Whether and where the real crystal orders would depend on its anisotropy and on quantum fluctuations, which are left out."]}, "run_times": {"this_property": ["r²SCAN+U single point, 4 runs (24 atoms, 24 k-points, spin-polarised): 13 to 19 s each on 16 vCPUs (AMD EPYC), summing to 67 s.", "r²SCAN+U single point, 2 runs (24 atoms, 36 k-points, spin-polarised): 45 to 46 s each on 4 vCPUs (AMD EPYC).", "UppASD, classical Heisenberg Monte Carlo temperature scan with the model's ground state (2 spins and 8 couplings per cell, supercells of some thousands of spins): 35 s on 16 vCPUs (Intel Xeon).", "Together these used 33 vCPU-minutes."]}}